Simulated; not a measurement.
{"formula": "ScPt3", "space_group": "Pm-3m", "property": "shifts of the vibrations at Γ with pressure", "method": {"name": "harmonic modes at Γ, from force constants by perturbation theory in r²SCAN, in cells with 2% less and more volume, with the shape and atoms relaxed", "program": "The DFT code, with our own scripts for the modes and their slopes", "known_error": "In our only test on a metal, Sb, the slope was nearly twice the measured one, while in 14 insulators without moments, half of 62 measured slopes, all under 10 cm⁻¹ per GPa, were met within 0.4."}, "notes": ["A Grüneisen parameter is −d ln ν/d ln V, and a slope is that times the frequency over the bulk modulus, both at zero pressure and 0 K.", "In our tests, two codes' Grüneisen parameters differed by up to 0.15 for lines above 170 cm⁻¹, and mostly by up to 0.4 for those from 90 to 150, and none under 90 was compared. For a line near 90 cm⁻¹ that pressure softens fast, they were −5.9 and −4.4.", "In our tests on 20 non-magnetic metals in r²SCAN, 1.5 times the k-points along each axis changed the highest line's Grüneisen parameter by 3% or less in 18, and by 10 and 14% in the other two.", "The k-points can move a metal's low modes far: in our tests a denser mesh raised one by half in one metal, and made a large imaginary one real in another.", "The values leave out spin–orbit coupling."], "caution": "Some of these results are doubtful; see the notes after them.", "structure": {"cell": {"a": 3.978}, "sites": [["Sc", "1a", 0, 0, 0], ["Pt", "3c", 0, 0.5, 0.5]], "relaxed_in": "r²SCAN", "starting_structure": "a measured one from the Crystallography Open Database"}, "values": {"highest_mode_slope_cm-1_per_GPa": 2.7, "highest_mode_gruneisen_parameter": 2.6, "least_gruneisen_parameter_of_modes_from_50_cm-1": 2.5, "modes": [{"frequency_cm-1": 119, "symmetry": "T2u", "allowed_in": "neither Raman nor infrared", "gruneisen_parameter": 2.6, "slope_cm-1_per_GPa": 1.4, "kinetic_energy_and_motion": "Pt 100%"}, {"frequency_cm-1": 158, "symmetry": "T1u", "allowed_in": "infrared", "gruneisen_parameter": 2.5, "slope_cm-1_per_GPa": 1.8, "kinetic_energy_and_motion": "Pt 90%"}, {"frequency_cm-1": 227, "symmetry": "T1u", "allowed_in": "infrared", "gruneisen_parameter": 2.6, "slope_cm-1_per_GPa": 2.7, "kinetic_energy_and_motion": "Sc 83%, Pt 17%"}], "bulk_modulus_GPa": 219}, "ground_state": {"method": "r²SCAN", "program": "dft", "energy_above_hull_meV_per_atom": 0, "magnetic_order": "none"}, "notes_on_the_results": {"notes": ["If it's really a metal, free electrons largely hide the infrared lines.", "A separate calculation of its harmonic spectrum, by frozen waves, found no imaginary mode at its own wavevectors."]}, "run_times": {"this_property": ["r²SCAN relaxation in a fixed cell, 3 runs (4 atoms, 3,456 k-points, 1 step): 11 to 12 s each on 4 vCPUs (AMD EPYC), summing to 34 s.", "r²SCAN DFPT Γ-point phonons with their ground state, 3 runs (4 atoms, 3,456 k-points): 2.4 to 5.7 min each on 16 vCPUs (AMD EPYC), summing to 12 min.", "Together these used 3.1 vCPU-hours."]}}